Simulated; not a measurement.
{"formula": "MgNi2RhC", "space_group": "P4/mmm", "property": "optical response and colour of a metal", "method": {"name": "r²SCAN", "program": "dft", "known_error": "In our tests on 21 metals, its reflectance near 633 nm missed the measured one by 4 percentage points in the median, but by 19 to 28 in copper, TiN and AuAl₂, and in an earlier test by 38 in VN."}, "notes": ["The spectrum is that of independent particles, without local fields or spin–orbit coupling. The free electrons' damping isn't calculated, but taken as 0.1 eV. The transitions between bands are smeared by 0.1 eV, and their lifetimes, which would smooth peaks and dips, are left out.", "A reflectance is a flat surface's at normal incidence, and the colour is that of its mirror reflection in daylight. They and ε are means over polarisations. The film is free-standing and has that mean ε, and the sunlight is AM1.5G. The sphere is far smaller than the wavelength, and a value for a range is a mean over photon energy.", "These are the figures of the magnetic order that is given, and can change much with that order. The plasma energy and colour can be far off if the moments are false.", "The lowest plasmon is taken as the first energy at which ε₁ rises through zero with an ε₂ under 2, or under 5 if that zero is sharp. The strongest peak of energy loss can lie far higher."], "caution": "The crystal's structure or ground state is in some doubt; see the notes after the results.", "values": {"unscreened_plasma_energy_of_free_electrons_eV": 3.57, "least_unscreened_plasma_energy_over_polarisations_eV": 3.43, "polarisation_of_plasmon_and_onset": "along c", "lowest_plasmon_eV": 7.86, "interband_onset_eV": null, "reflectance_percent": {"450 nm": 47, "550 nm": 50, "633 nm": 52, "650 nm": 52}, "permittivity_at_633_nm": {"ε1": -1.1, "ε2": 17}, "interband_ε2": {"0.5 eV": 27, "0.75 eV": 28, "1 eV": 40, "1.25 eV": 32, "1.5 eV": 23, "2 eV": 17, "3 eV": 8.7, "5 eV": 5.4}, "plasmonic_quality_−ε1/ε2_at_633_nm": 0.07, "colour_CIELAB": {"L*": 76, "a*": 0, "b*": 4, "C*": 4}, "sunlight_absorbed_by_an_opaque_piece_percent": 45, "daylight_through_a_10_nm_film_percent": 29, "width_of_hyperbolic_range_eV": 0.0, "absorption_of_a_small_sphere_in_water_um2_per_um3": {"400 to 700 nm": 21, "700 to 1350 nm": 5.5}, "mean_interband_ε2_from_800_to_2500_nm": 31}, "structure": {"cell": {"a": 3.809, "c": 4.001}, "sites": [["Mg", "1a", 0, 0, 0], ["Ni", "2e", 0, 0.5, 0.5], ["Rh", "1c", 0.5, 0.5, 0], ["C", "1d", 0.5, 0.5, 0.5]], "relaxed_in": "r²SCAN", "starting_structure": "a calculated one from the Alexandria database"}, "ground_state": {"method": "r²SCAN", "program": "dft", "energy_above_hull_meV_per_atom": 35, "magnetic_order": "antiferromagnetic", "kind_of_order_is_decided_in_this_method": false}, "notes_on_the_results": {"notes": ["The free electrons' plasma energy is 3.57 eV (3.4 across c and 3.8 along c). The plasmon is given for light polarised along c, where the crystal conducts best. That polarisation's ε₁ first rises through zero at 0.64 eV, but with an ε₂ of 26 that is too damped to count as a plasmon. The lowest zero that is sharp, or has little loss, is the plasmon at 7.86 eV. By axis, the lowest plasmons are: none under 8 eV (a zero at 0.62 eV is too damped) across c and 7.86 eV (a zero at 0.64 eV is too damped) along c.", "Up to 8 eV, the mean ε₂ of the transitions between bands has a local peak of 40 at 1.0 eV. For light polarised along c, the ε₂ of the transitions between bands is already over 1 at 0.3 eV, the lowest energy that is looked at, so no onset is given. A clear window, in which it stays under 1 just above the plasmon, is looked for only where the plasmon lies under 5 eV.", "At 633 nm, depending on the polarisation, it reflects 50% across c and 56% along c, a contrast of 6 points.", "Between 0.5 and 5 eV, a small sphere of it in water absorbs with its most prominent peak at 4.51 eV, where its cross-section for each volume is 66 μm² per μm³ and ε is −2.3 + 5.8i for the polarisation that absorbs most. The sphere's plasmon needs ε₁ near −3.5 and a small ε₂.", "From 3.82 eV to 5.06 eV, ε₁ is negative for one polarisation and positive for another, and that is the widest of several such stretches. But to count as hyperbolic it has to be larger in size than ε₂ in both, and no such range is 0.05 eV wide. Within that stretch it comes nearest at 4.67 eV, where ε is 1.1 + 5.0i across c and −1.2 + 5.5i along c.", "The remaining notes are on the crystal's structure and ground state.", "The magnetic order is undecided, since the lowest states are too close to rank with confidence. DFT often gives a metal weak moments that the real one lacks, so this one's may not be real."]}, "run_times": {"this_property": ["r²SCAN single point with independent-particle optics (5 atoms, 1,452 k-points, 726-point k-mesh for the optics, 70 bands, k·p interpolation between the k-points, spin-polarised): 92 s on 4 vCPUs (AMD EPYC)."]}}